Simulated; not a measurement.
{"formula": "BaBi2Al2O7", "space_group": "R32", "property": "piezoelectric response", "method": {"name": "r²SCAN, from the Berry phases and stresses of strained cells, the Born charges and the vibrations at Γ, at 0 K", "program": "dft", "known_error": "In our tests of r²SCAN on three crystals like wurtzite, d₃₃ was 2 to 20% from the measured one, and a soft crystal's coefficients, or those whose electrons' and atoms' parts largely cancel, can be much further off."}, "notes": ["The coefficients are the independent ones of one domain, in Voigt's notation, with x along a and y in the plane of a and b. e is for a held strain, and d for a free crystal. Both change sign in the inverted crystal.", "The values leave out spin–orbit coupling.", "The remaining notes are on the crystal's structure and ground state.", "With spin–orbit coupling a gap in r²SCAN is usually too narrow, so it needn't be nearer the real one than the gap without."], "caution": "Some of these results are doubtful; see the notes after them.", "structure": {"cell": {"a": 5.523, "c": 24.166}, "sites": [["Ba", "3a", 0, 0, 0], ["Bi", "6c", 0, 0, 0.2168], ["Al", "6c", 0, 0, 0.4281], ["O", "3b", 0, 0, 0.5], ["O", "18f", 0.0088, 0.3967, 0.0703]], "relaxed_in": "r²SCAN", "starting_structure": "a calculated one from the Open Quantum Materials Database"}, "values": {"largest_longitudinal_e_C_per_m2": null, "largest_longitudinal_d_pC_per_N": null, "largest_shear_d_pC_per_N": null, "size_of_hydrostatic_d_pC_per_N": null, "largest_longitudinal_g_mV_m_per_N": null, "largest_thickness_coupling_k2_percent": null, "largest_shear_thickness_coupling_k2_percent": null, "largest_clamped_film_e31f_C_per_m2": null, "largest_harvesting_figure_GPa": null, "e_C_per_m2": null, "d_pC_per_N": null}, "ground_state": {"method": "r²SCAN", "program": "dft", "energy_above_hull_meV_per_atom": 45, "magnetic_order": "none"}, "notes_on_the_results": {"notes": ["The numbers that follow are only as calculated, and are too unsure to count as results. A small error in the forces would change the coefficients e by more than a quarter, mostly through the vibration at 34 cm⁻¹. That vibration's kinetic energy is 52% Bi and 40% O.", "Piezoelectric stress coefficients, with x along a and y in the plane of a and b: e₁₁ = −0.19 and e₁₄ = 0.22 C/m². Strain coefficients, for a free crystal, as calculated but too unsure to count: d₁₁ = −4.8 and d₁₄ = 15.6 pC/N.", "Elastic constants, with the atoms free and no field: C₁₁ = 106, C₁₂ = 58.0, C₁₃ = 30.0, C₃₃ = 84.5, C₄₄ = 15.6 and C₁₄ = 2.5 GPa.", "The longitudinal e is largest in size along a, at −0.19 C/m². Of that, −0.36 comes from the electrons with the atoms held, and +0.17 from the atoms' shifts, to which the vibration at 716 cm⁻¹ (61% O and 39% Al, by kinetic energy) gives +0.25.", "A plate's most nearly longitudinal thickness vibration has a coupling k² of up to 0.3%, with the plate's normal along a. Along it, the static permittivity with the cell held is 14.1, and the stiffness against stretching is 106 GPa. A shear thickness vibration's k² is too unsure to count as a result, since a small error in the forces would change it by more than a quarter.", "A clamped film's transverse coefficient e₃₁,f is too unsure to count as a result, since a small error in the forces would change it by more than a quarter.", "The strain coefficients d are too unsure to count one by one, since together they would change by more than a quarter with C₁₁, C₂₂, … C₆₆ each 1 GPa stiffer and the vibrations stiffer by their likely error. Most of that change comes from the vibrations, the lowest of which is at 34 cm⁻¹. So stiffened, the largest longitudinal d would be 1.5 pC/N, a plate's largest voltage coefficient g would be 14.1 mV m/N and the largest shear coefficient would be 8.5 pC/N. The crystal isn't polar, so an equal pressure on all sides gives no polarisation.", "Those oversensitive figures came out as follows: the shear k² 2.7%, e₃₁,f 0.43 C/m², e₃₁,f²/ε 1.5 GPa, the largest longitudinal d 4.8 pC/N, a plate's largest g 37.3 mV m/N and the largest shear coefficient 17.0 pC/N.", "The remaining notes are on the crystal's structure and ground state.", "Without spin–orbit coupling, a wide gap in r²SCAN of an oxide of Bi is typically within about 10% of the measured edge of absorption."]}, "run_times": {"this_property": ["r²SCAN DFPT Γ-point phonons, permittivity and Born charges with their ground state (12 atoms, 49 k-points, further k-points of its own for the field's response): 36 s on 16 vCPUs (Intel Xeon).", "r²SCAN single point with Berry-phase polarisation, 5 runs (12 atoms, 5×5×5 k-mesh): 9 to 31 s each on 4 vCPUs, summing to 1.7 min.", "Together these used 16 vCPU-minutes."]}}